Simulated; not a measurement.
{"formula": "Y4Ir2Zn", "space_group": "R-3m", "property": "optical response and colour of a metal", "method": {"name": "r²SCAN", "program": "dft", "known_error": "In our tests on 21 metals, its reflectance near 633 nm missed the measured one by 4 percentage points in the median, but by 19 to 28 in copper, TiN and AuAl₂, and in an earlier test by 38 in VN."}, "notes": ["The spectrum is that of independent particles, without local fields or spin–orbit coupling. The free electrons' damping isn't calculated, but taken as 0.1 eV. The transitions between bands are smeared by 0.1 eV, and their lifetimes, which would smooth peaks and dips, are left out.", "A reflectance is a flat surface's at normal incidence, and the colour is that of its mirror reflection in daylight. They and ε are means over polarisations. The film is free-standing and has that mean ε, and the sunlight is AM1.5G. The sphere is far smaller than the wavelength, and a value for a range is a mean over photon energy.", "The lowest plasmon is taken as the first energy at which ε₁ rises through zero with an ε₂ under 2, or under 5 if that zero is sharp. The strongest peak of energy loss can lie far higher. Over 8 eV ε₁ often grazes zero, so the plasmon can be many eV wide, and another zero could have counted. Its energy hasn't been tested against measurement."], "values": {"unscreened_plasma_energy_of_free_electrons_eV": 4.14, "least_unscreened_plasma_energy_over_polarisations_eV": 4.05, "polarisation_of_plasmon_and_onset": "none, as they are those of the mean ε", "lowest_plasmon_eV": 12.08, "interband_onset_eV": null, "reflectance_percent": {"450 nm": 37, "550 nm": 40, "633 nm": 45, "650 nm": 46}, "permittivity_at_633_nm": {"ε1": 0.02, "ε2": 12}, "interband_ε2": {"0.5 eV": 51, "0.75 eV": 28, "1 eV": 20, "1.25 eV": 17, "1.5 eV": 16, "2 eV": 12, "3 eV": 10, "5 eV": 12}, "colour_CIELAB": {"L*": 70, "a*": 4, "b*": 5, "C*": 6}, "sunlight_absorbed_by_an_opaque_piece_percent": 48, "daylight_through_a_10_nm_film_percent": 39, "width_of_hyperbolic_range_eV": 0.0, "absorption_of_a_small_sphere_in_water_um2_per_um3": {"400 to 700 nm": 20, "700 to 1350 nm": 8.4}, "mean_interband_ε2_from_800_to_2500_nm": 24}, "structure": {"cell": {"a": 4.867, "c": 23.567}, "sites": [["Y", "6c", 0, 0, 0.1281], ["Y", "6c", 0, 0, 0.3789], ["Ir", "6c", 0, 0, 0.2517], ["Zn", "3a", 0, 0, 0]], "relaxed_in": "r²SCAN", "starting_structure": "a calculated one from the Alexandria database"}, "ground_state": {"method": "r²SCAN", "program": "dft", "energy_above_hull_meV_per_atom": 34, "magnetic_order": "none"}, "notes_on_the_results": {"notes": ["The free electrons' plasma energy is 4.14 eV (4.2 across c and 4.1 along c). The mean ε₁ first rises through zero at 1.95 eV, but with an ε₂ of 12 that is too damped to count as a plasmon. The lowest zero that is sharp, or has little loss, is the plasmon at 12.08 eV.", "Up to 8 eV, the mean ε₂ of the transitions between bands has a local peak of 13 at 5.1 eV. It is already over 1 at 0.3 eV, the lowest energy that is looked at, so no onset is given. A clear window, in which it stays under 1 just above the plasmon, is looked for only where the plasmon lies under 5 eV.", "At 633 nm, by axis, ε is 0.78 + 12i across c and −1.5 + 12i along c. Depending on the polarisation, it reflects 44% across c and 48% along c, a contrast of 3 points by the unrounded values.", "The absorption of a small sphere of it in water has no strong, clear peak between 0.5 and 5 eV. The sphere's plasmon needs ε₁ near −3.5 and a small ε₂.", "From 1.84 eV to 2.24 eV, ε₁ is negative for one polarisation and positive for another, and that is the widest of several such stretches. But to count as hyperbolic it has to be larger in size than ε₂ in both, and no such range is 0.05 eV wide. Within that stretch it comes nearest at 2.17 eV, where ε is 1.1 + 11i across c and −0.97 + 9.6i along c."]}, "run_times": {"this_property": ["r²SCAN single point with independent-particle optics (7 atoms, 392 k-points, 123 bands, k·p interpolation between the k-points): 62 s on 4 vCPUs (AMD EPYC)."]}}